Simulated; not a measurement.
{"formula": "C18H15N3O4", "space_group": "P-1", "property": "effective masses", "method": {"name": "r²SCAN+rVV10 without spin–orbit coupling or phonons, as the bare bands' conductivity masses, averaged over each edge's carriers at 300 K", "program": "The DFT code and BoltzTraP2 26.3.1"}, "notes": ["A carrier's mass is the harmonic mean over directions.", "The distance to the next band is the least at one k-point, among the states within 0.1 eV of the edge.", "Values are capped at 50 mₑ. A heavier mass is only rough, and the interpolation's noise can make it far too light.", "Coordinates of k are in the reciprocal axes of the conventional cell.", "The remaining notes are on the crystal's structure and ground state.", "In a crystal of molecules, the gap in r²SCAN+rVV10 was typically 35 to 45% narrower than by G₀W₀ in our tests."], "structure": {"cell": {"a": 8.423, "b": 9.639, "c": 9.944, "alpha": 80.15, "beta": 68.23, "gamma": 81.57}, "sites": [["C", "2i", -0.0038, 0.2895, 0.3506], ["C", "2i", 0.1209, 0.6079, 0.7062], ["C", "2i", 0.1322, 0.614, 0.841], ["C", "2i", 0.1558, 0.0679, 0.3324], ["C", "2i", 0.1779, 0.6343, 0.2392], ["C", "2i", 0.1746, 0.092, 0.8437], ["C", "2i", 0.2196, 0.5045, 0.6199], ["C", "2i", 0.2382, 0.5114, 0.8925], ["C", "2i", 0.25, 0.5093, 0.0384], ["C", "2i", 0.23, 0.047, 0.961], ["C", "2i", 0.2367, 0.0203, 0.7222], ["C", "2i", 0.3303, 0.4068, 0.6697], ["C", "2i", 0.3363, 0.4071, 0.8079], ["C", "2i", 0.345, 0.9272, 0.9576], ["C", "2i", 0.3547, 0.901, 0.717], ["C", "2i", 0.4059, 0.8538, 0.8371], ["C", "2i", 0.4411, 0.2743, 0.4523], ["C", "2i", 0.422, 0.8269, 0.5885], ["H", "2i", 0.0583, 0.6965, 0.9058], ["H", "2i", 0.0828, 0.184, 0.8478], ["H", "2i", 0.1156, 0.0561, 0.4503], ["H", "2i", 0.106, 0.7335, 0.272], ["H", "2i", 0.1204, 0.5468, 0.3192], ["H", "2i", 0.1458, 0.9706, 0.2959], ["H", "2i", 0.2087, 0.5034, 0.5151], ["H", "2i", 0.1821, 0.1049, 0.0544], ["H", "2i", 0.1961, 0.0568, 0.6298], ["H", "2i", 0.2874, 0.0966, 0.2839], ["H", "2i", 0.3112, 0.635, 0.2281], ["H", "2i", 0.3454, 0.3187, 0.4053], ["H", "2i", 0.4157, 0.3268, 0.8499], ["H", "2i", 0.3875, 0.8906, 0.0492], ["H", "2i", 0.5076, 0.2412, 0.1627], ["O", "2i", 0.0426, 0.3093, 0.4475], ["O", "2i", 0.0438, 0.1745, 0.283], ["O", "2i", 0.1668, 0.624, 0.1003], ["O", "2i", 0.3259, 0.4147, 0.0948], ["N", "2i", 0.3491, 0.85, 0.4836], ["N", "2i", 0.4393, 0.3067, 0.5803], ["N", "2i", 0.4313, 0.7701, 0.3826]], "relaxed_in": "r²SCAN+rVV10", "starting_structure": "a measured one from the Crystallography Open Database"}, "values": {"electron_mass_mₑ": 9.5, "electron_masses_by_direction_mₑ": {"at 7° from [10−1]": 5.1, "at 15° from [111]": 11, "at 24° from the normal to the ac plane": 37}, "electron_density_of_states_mass_mₑ": 8.7, "effective_density_of_conduction_states_at_300_K_per_cm3": 6.4e+20, "conduction_bottom_at": "zone-boundary point k = (0, 0, 0.5)", "distance_to_the_next_conduction_band_eV": 0.03, "hole_mass_mₑ": 6.8, "hole_masses_by_direction_mₑ": {"at 17° from [1−1−1]": 3.0, "at 22° from [11−1]": 10, "at 15° from [101]": "over 50"}, "hole_density_of_states_mass_mₑ": 6.7, "effective_density_of_valence_states_at_300_K_per_cm3": 4.4e+20, "valence_top_at": "zone-boundary point k = (0, 0.5, 0.5)", "distance_to_the_next_valence_band_eV": 0.03}, "ground_state": {"method": "r²SCAN+rVV10", "program": "dft", "energy_above_hull_meV_per_atom": 252, "magnetic_order": "none"}, "notes_on_the_results": {"notes": ["The conduction band comes within 0.02 eV of its bottom at the zone-boundary point k = (0, 0.5, 0.5) too.", "Holes, whose edge lies at the zone-boundary point k = (0, 0.5, 0.5): 2.99 mₑ at 17° from [1−1−1], 10.5 at 22° from [11−1] and 83 at 15° from [101], with a harmonic mean of 6.79. Their density-of-states mass, with all bands and valleys, is 6.72 mₑ. At the edge's own wavevector, the next band lies 0.22 eV lower. Among the states within 0.1 eV of the edge, that vertical distance falls to about 0.03 eV.", "The remaining notes are on the crystal's structure and ground state.", "Its volume ends 7% smaller than in the measured structure from which it began. The calculation leaves out thermal and zero-point expansion."], "on_the_method": {"known_error": "We have no test on crystals of molecules or on bands as narrow as its electrons' and holes', whose masses depend strongly on the functional, and whose real carriers often hop as small polarons."}}, "run_times": {"this_property": ["r²SCAN+rVV10 single point with band energies, 6 runs (80 atoms, 18 k-points): from 20 s (bands at 1 k-point) to 1.9 min (bands at 320 k-points) on 16 vCPUs, summing to 6.0 min.", "BoltzTraP2, band interpolation and Boltzmann transport (80 atoms, 6 bands, 372 irreducible k-points): 3 s on 4 vCPUs (AMD EPYC).", "Together these used 97 vCPU-minutes."]}}